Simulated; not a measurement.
{"formula": "C4H12Co2N2O8P2", "space_group": "P-1", "property": "relaxed structure and formation energy", "method": {"name": "r²SCAN+U+rVV10 (U = 2.3 eV on Co)", "program": "dft", "known_error": "On molecular and organic crystals with hydrogen in our tests, none with a Hubbard U, it put 14 formation energies 0.1 eV per atom below their measured enthalpies, and made volumes 5% too small, on average. Its competing phases and elements may have used one too. Put on one zero, their energies agreed within 0.13 meV per atom in nine of ten, but about one magnetic run in fifty ended in another state."}, "notes": ["The hull is built from a list of measured and predicted phases of these elements, in the same method. Most of those were relaxed by a learned potential and then loosely by DFT, which in a few left the potential's cell as it was.", "The energies of the metals with a U, and of O₂, F₂ and Cl₂, each have a shift that is fitted to measured formation enthalpies.", "The formation energy leaves out zero-point energy, which matters with so much hydrogen, and in our tests those of compounds rich in N–H bonds lay 0.06 to 0.19 eV per atom below their measured enthalpies.", "An organic compound can lie far above the hull and still keep, since its bonds change only over high barriers.", "The groups are judged by their atoms' distances, and leave out bonds to metals.", "A label such as N1 counts that element's sites, in the structure's order.", "Our list of phases has no other structure of this formula, so none was compared.", "In our tests on oxides, the gap in r²SCAN with a U missed measured ones by 0.5 eV on average, and was about as often too wide as too narrow.", "r²SCAN+U+rVV10 can choose the wrong magnetic order, or give one to a crystal that really has none."], "caution": "Some of these results are doubtful; see the notes after them.", "values": {"formation_energy_eV_per_atom": -0.98, "energy_above_hull_meV_per_atom": 81, "band_gap_eV": 3.95, "gap_is_direct": false, "least_direct_gap_eV": 4.03, "density_g_per_cm3": 2.51, "volume_Å3_per_atom": 8.73, "magnetic_order": "antiferromagnetic", "kind_of_order_is_decided_in_this_method": true, "net_moment_μB_per_formula_unit": 0.0, "covalent_groups_of_non_metals_per_formula_unit": {"C4H12N2": 1, "PO4": 2}, "dimensions_of_bonding": 2, "is_polar": false, "nearest_neighbours_Å": {"N–H": 1.03, "H–C": 1.09, "P–O": 1.52, "Co–O": 1.92}, "neighbours": {"N1 and N2": "2 H at 1.03 to 1.07 Å (109 to 110° apart) and 2 C at 1.49 Å (C–N–C 112°)", "H1 and H12": "1 N at 1.07 Å, facing 1 O at 1.58 to 1.63 Å (N–H···O 163 to 168°)", "H2": "1 N at 1.03 Å, facing 1 O at 1.97 Å (N–H···O 158°)", "H3, H4, H5, H6, H7, H8, H9 and H11": "1 C at 1.09 Å", "H10": "1 N at 1.03 Å, facing 1 O at 2.11 Å (N–H···O 141°)", "Co1 and Co2": "4 O at 1.92 to 2.00 Å [CoO₄ tetrahedron, angles 99 to 126°]", "C1, C2, C3 and C4": "2 H at 1.09 Å (108 to 109° apart), 1 N at 1.49 Å and 1 C at 1.51 Å (N–C–C 108 to 111°)", "P1 and P2": "4 O at 1.52 to 1.58 Å", "O1, O3, O7 and O8": "1 P at 1.53 to 1.54 Å and 1 Co at 1.92 to 1.94 Å (P–O–Co 127 to 136°)", "O2 and O6": "1 P at 1.58 Å and 2 Co at 1.99 to 2.00 Å", "O4 and O5": "1 P at 1.52 to 1.53 Å"}, "shortest_distances_of_other_pairs_Å": {"Co–Co": 3.34}, "lowest_mixture_of_other_formulas": [{"formula": "NH4CoPO4", "space_group": "P6_3", "share_of_atoms": 0.733, "formation_energy_eV_per_atom": -1.388}, {"formula": "CH4", "space_group": "I-43m", "share_of_atoms": 0.167, "formation_energy_eV_per_atom": -0.258, "structure_is_from": "the Materials Project"}, {"formula": "C", "share_of_atoms": 0.1}], "energy_above_that_mixture_meV_per_atom": 81}, "structure": {"cell": {"a": 5.07, "b": 10.638, "c": 10.676, "alpha": 67.27, "beta": 87.27, "gamma": 80.56}, "sites": [["N", "2i", 0.1521, 0.3774, 0.0907], ["N", "2i", 0.1455, 0.4102, 0.6215], ["H", "2i", -0.0084, 0.3352, 0.1523], ["H", "2i", -0.0099, 0.3752, 0.685], ["H", "2i", 0.087, 0.2899, 0.9507], ["H", "2i", 0.1407, 0.2539, 0.546], ["H", "2i", 0.1412, 0.5918, 0.6597], ["H", "2i", 0.2184, 0.4957, 0.2013], ["H", "2i", 0.2632, 0.432, 0.8866], ["H", "2i", 0.2923, 0.593, 0.5075], ["H", "2i", 0.3094, 0.391, 0.444], ["H", "2i", 0.3282, 0.3129, 0.1298], ["H", "2i", 0.3263, 0.5573, 0.0328], ["H", "2i", 0.3324, 0.3665, 0.6756], ["Co", "2i", 0.2104, 0.9885, 0.3599], ["Co", "2i", 0.2929, 0.9992, 0.8593], ["C", "2i", 0.0969, 0.3917, 0.9499], ["C", "2i", 0.1234, 0.5631, 0.5734], ["C", "2i", 0.1336, 0.3654, 0.5061], ["C", "2i", 0.1657, 0.5129, 0.0979], ["P", "2i", 0.2878, 0.816, 0.1673], ["P", "2i", 0.3307, 0.8291, 0.6763], ["O", "2i", 0.0187, 0.1549, 0.8419], ["O", "2i", 0.1595, 0.946, 0.7165], ["O", "2i", 0.2216, 0.8451, 0.5386], ["O", "2i", 0.3031, 0.6886, 0.7851], ["O", "2i", 0.374, 0.6666, 0.2638], ["O", "2i", 0.3887, 0.9157, 0.2254], ["O", "2i", 0.4114, 0.8452, 0.0265], ["O", "2i", 0.3754, 0.15, 0.3296]], "relaxed_in": "r²SCAN+U+rVV10 (U = 2.3 eV on Co)", "before_relaxation": {"source": "a measured one from the Crystallography Open Database", "space_group": "P-1", "cell": {"a": 5.153, "b": 10.758, "c": 10.833, "alpha": 66.38, "beta": 89.06, "gamma": 81.67}, "sites": [["N", "2i", 0.1373, 0.3899, 0.1106], ["N", "2i", 0.1628, 0.4039, 0.6128], ["H", "2i", 0.0034, 0.3604, 0.1635], ["H", "2i", 0.0412, 0.3672, 0.6714], ["H", "2i", 0.0886, 0.281, 0.9983], ["H", "2i", 0.1481, 0.277, 0.5168], ["H", "2i", 0.1508, 0.57, 0.6592], ["H", "2i", 0.1754, 0.5383, 0.1753], ["H", "2i", 0.248, 0.4027, 0.9249], ["H", "2i", 0.2693, 0.5934, 0.5185], ["H", "2i", 0.271, 0.409, 0.4301], ["H", "2i", 0.2869, 0.3367, 0.1538], ["H", "2i", 0.2975, 0.5644, 0.0349], ["H", "2i", 0.3223, 0.364, 0.6531], ["Co", "2i", 0.2031, 0.9928, 0.359], ["Co", "2i", 0.2986, 0.999, 0.8578], ["C", "2i", 0.1003, 0.3757, 0.981], ["C", "2i", 0.1323, 0.5545, 0.5778], ["C", "2i", 0.1334, 0.3752, 0.4912], ["C", "2i", 0.1495, 0.5331, 0.0891], ["P", "2i", 0.2756, 0.824, 0.1731], ["P", "2i", 0.3259, 0.8298, 0.6754], ["O", "2i", 0.0247, 0.1532, 0.8314], ["O", "2i", 0.1611, 0.9352, 0.7243], ["O", "2i", 0.2042, 0.8536, 0.5391], ["O", "2i", 0.3157, 0.6843, 0.7776], ["O", "2i", 0.3672, 0.6757, 0.2704], ["O", "2i", 0.3798, 0.9249, 0.226], ["O", "2i", 0.386, 0.8538, 0.0341], ["O", "2i", 0.3892, 0.1453, 0.332]]}}, "measured": ["Measured at an unlisted temperature: a = 5.153 Å, b = 10.758 Å, c = 10.833 Å, α = 66.38°, β = 89.06° and γ = 81.67° (Neeraj et al., Chemical Communications, 2001; COD 7125516). The relaxed volume is 3.7% smaller. In the measured cell, the relaxed fractional coordinates put the farthest atom 0.48 Å from its measured place."], "notes_on_the_results": {"notes": ["DFT reaches this structure both by itself and after a learned potential has taken the relaxation's first steps. No distortion of lower symmetry was looked for, except any that an order of spins or orbitals brings, so the crystal may be unstable against one.", "Through its 4 O, each Co shares corners with 2 Co (Co–O–Co 114 to 123°) and 4 P. Through its 4 O, each P shares corners with 4 Co. That count leaves out N and C.", "The strongest bonds, judged by their lengths, form layers and separate C₄H₁₂N₂ groups, and the shortest contact between those is H–O at 1.58 Å. Between atoms other than H it is N–O at 2.64 Å.", "The formation energy is relative to N₂ molecules, H₂ molecules, Co's fitted energy, graphite, black P (measured enthalpies usually start from red P or else from white P, which lies higher) and O₂'s fitted energy.", "Occupations of the d shells' natural orbitals, out of 1 for each spin, with U = 2.3 eV on Co: Co1, majority 1.00 × 2, 0.99 × 3 and minority 1.00 × 2, 0.10, 0.08 × 2; Co2, majority 1.00 × 2, 0.99 × 3 and minority 1.00, 0.99, 0.10, 0.09, 0.08.", "The electrons with a U may settle in several states, and this is the lowest that a search found in this cell.", "The band gap is indirect, from the zone-boundary point k = (0.5, 0, −0.5) to Γ. The least direct gap lies at the zone-boundary point k = (0.5, 0, 0). Here k is in the reciprocal axes of the conventional cell."]}, "run_times": {"relaxation_and_ground_state": ["The learned potential PET-OMat, first guess at the structure, which DFT may not use (60 atoms): 33 s on 4 vCPUs (Intel Xeon).", "r²SCAN+U+rVV10 single point, 45 runs: from 13 s (60 atoms, 20 k-points, spin-polarised, light settings) to 42 s (120 atoms, 12 k-points, spin-polarised, light settings) on 16 vCPUs (AMD EPYC), summing to 20 min.", "r²SCAN+U+rVV10 search for the lowest filling of the orbitals, 3 runs (60 atoms, 8 k-points, spin-polarised, light settings): 38 s to 2.4 min each on 16 vCPUs (AMD EPYC), summing to 5.3 min.", "r²SCAN+U+rVV10 relaxation, 7 runs (60 atoms, spin-polarised): from 26 s (20 k-points, 2 steps) to 4.1 min (84 k-points, 5 steps) on 16 vCPUs (AMD EPYC), summing to 13 min.", "r²SCAN+U+rVV10 single point with band energies, 2 runs (60 atoms, 84 k-points, spin-polarised): 2.7 min (bands at 51 k-points) and 3.4 min (bands at 80 k-points) on 16 vCPUs (AMD EPYC).", "Together these used 12 vCPU-hours."]}}